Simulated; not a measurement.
{"property": "migration barrier of a dopant or an impurity", "host": "GaAs", "host_structure": "zinc-blende", "guest": "Ti", "defect": "interstitial Ti", "charge": 1, "unpaired_electrons": 3, "choice_of_charge": "A rough first look in r²SCAN tried the charges +2, +1 and 0, and set aside 0, for which it had no lowest form that held its carriers. This one was taken as the lowest of the rest over part of the gap. It needn't be the stable one at a given Fermi level.", "definition": "The highest point of the lowest path that was found on which the guest can travel without end in at least one direction, counted from the defect's lowest form (a form is a relaxed local minimum), at a fixed charge and spin. As for diffusion in equilibrium, the path needn't pass through that form, though a guest that starts there has to get out of it first. The guest may take a host atom's site while that atom stays beside it (within 3.3 Å for the lowest form, unless the path has a lower one, and about 4.7 Å on the way, or 0.3 Å more in the larger cell). It leaves out the energy to form the defect, and any trapping at others.", "method": "Plane-wave PAW DFT in our DFT code, on the host's r²SCAN lattice, with the supercell fixed and all atoms free. Forms were relaxed from many starts and joined by climbing-image elastic bands, in r²SCAN at 420 eV, in 64 sites with 2×2×2 k-points. The search then went on from its low forms and hops in 216 sites with one mean-value k-point. In all it took 93 relaxations and 34 bands in r²SCAN. r²SCAN's barrier is from single points on the deciding structures, at 520 eV with 2×2×2 k-points. HSE06's adds to each of those the change from r²SCAN to HSE06 in the 64-site cell, where both relaxed the forms and the bands. HSE06 had no search of its own. The number of unpaired electrons was held, and a path on which it changes could be lower. A charged cell has a uniform background, and no correction, which would nearly cancel in a barrier. There is no zero-point, thermal, spin–orbit or added dispersion term.", "known_errors": "Against measured barriers of interstitials, r²SCAN missed 13 in covalent semiconductors, mostly silicon, by 0.11 eV on average (at worst 0.75 too low); 5 of H, Li and He in TiO₂, SnO₂ and In₂O₃ by 0.42 eV on average (at worst 1.15 too low); and 10 loosely measured ones, most in nitrides, by 0.43 eV on average (at worst 1.15 too low). HSE06 did about as well. None was of a halogen or in HfO₂, ZrO₂ or Al₂O₃, and a measured barrier can include trapping or be along a harder direction. The search can miss a lower form or path. A second one, with other random starts and twice the effort, moved 3 of 97 barriers by over 0.1 eV. VASP, on the same structures, came within 0.02 eV of 18 r²SCAN barriers of closed-shell defects in hosts with a gap, on average, and 0.11 at worst.", "migration_barrier_eV": {"r2SCAN": 1.54, "HSE06": 1.59}, "r2SCAN_barrier_is_for_travel": "in all three dimensions", "directions": {"about": "These are r²SCAN's as relaxed, and those by extent count from form A. Directions and planes are in the conventional cell, and stand for their equivalents, which together may span more dimensions than one path does. All but the lowest had a lighter search, and so are upper bounds.", "r2SCAN_barriers_by_extent_of_travel_eV": {"in all three dimensions": 1.53}}, "path": {"about": "Structures and energies here are r²SCAN's as relaxed, before the final single points, and energies count from form A. A letter stands for all of a form's copies by symmetry, and a hop may be taken either way. Up to five of the lowest forms are listed, with those on the path. Other atoms than those named may lie well off their sites.", "forms": {"A": {"r2SCAN_energy_eV": 0.0, "is": "Ti between the sites. Nearest to the guest are 4 Ga at 2.62 to 2.63 Å and 6 As at 2.85 to 2.86 Å."}, "B": {"r2SCAN_energy_eV": 0.79, "is": "Ti between the sites. Nearest to the guest are 4 As at 2.53 to 2.55 Å and 6 Ga at 2.92 to 2.93 Å."}, "C": {"r2SCAN_energy_eV": 1.89, "is": "Ti on a site of Ga, with a displaced Ga atom 2.5 Å from it. Nearest to the guest are 1 Ga at 2.52 Å and 4 As at 2.53 to 2.57 Å."}, "D": {"r2SCAN_energy_eV": 1.92, "is": "Ti on a site of Ga, with a displaced Ga atom 2.8 Å from it. Nearest to the guest are 4 As at 2.51 to 2.60 Å and 1 Ga at 2.76 Å."}}, "hops": [{"hop": 1, "between": ["A", "B"], "largest_moves": "Ti by 2.5 Å", "r2SCAN_energies_along_it_eV": [0.0, 0.29, 1.53, 1.26, 0.91, 0.79], "is_the_highest": true, "its_moments_or_occupations_change_on_the_way": true}], "a_sequence_of_hops_that_repeats": [1, 1], "at_the_highest_saddle": "Nearest to the guest are 3 As at 2.52 to 2.54 Å and 3 Ga at 2.52 to 2.64 Å."}, "other_spins_with_energies_over_this_lowest_form": [{"unpaired_electrons": 1, "lowest_form_eV": {"r2SCAN_in_the_smaller_cell": 0.44}, "top_of_its_path_eV": {"r2SCAN_in_the_smaller_cell": 1.66}}], "r2SCAN_as_relaxed_by_sites_in_the_supercell_eV": {"64": 1.57, "216": 1.53, "64, for the larger cell's form and saddle": 1.57}, "structures": {"about": "The cells are the host's r²SCAN ones. The atoms are those within 4.5 Å of the guest, in Å from it, as r²SCAN relaxed them. The saddle needn't lie beside the lowest form.", "space_group": "F-43m (216)", "conventional_cell_ang": [[5.667, 0.0, 0.0], [0.0, 5.667, 0.0], [0.0, 0.0, 5.667]], "supercell_ang": [[0.0, 0.0, 17.001], [17.001, 0.0, 0.0], [0.0, 17.001, 0.0]], "lowest_form": ["Ti 0.00 0.00 0.00", "Ga 1.51 1.52 -1.52", "Ga 1.52 -1.52 1.52", "Ga -1.52 -1.52 -1.52", "Ga -1.52 1.52 1.52", "As 0.00 2.85 0.00", "As 2.85 0.00 0.00", "As 0.00 0.00 -2.86", "As 0.00 0.00 2.86", "As -2.86 0.00 0.00", "As 0.00 -2.86 0.00"], "highest_saddle": ["Ti 0.00 0.00 0.00", "As -0.64 2.34 -0.65", "Ga 0.85 -2.23 0.82", "As -0.78 -0.56 2.34", "As 2.35 -0.56 -0.79", "Ga -2.31 0.90 0.88", "Ga 0.89 0.89 -2.32", "Ga -2.03 -2.00 -2.05", "As -0.65 -3.49 -0.66", "As -3.51 -0.58 -0.66", "As -0.65 -0.58 -3.53", "As 2.17 2.24 2.15", "Ga 0.76 0.85 3.63", "Ga 3.64 0.86 0.75", "Ga 0.79 3.73 0.77"]}, "warnings_in_any_run_including_those_set_aside": {"cutoff_below_recommended": "The cutoff of 420 eV is below the recommended 500 eV.", "changed_orbitals": "An atom's p, d or f electrons moved to other orbitals or atoms between two SCF runs.", "neb_electronic_states": "The barrier may be based on energies from two different electronic states.", "neb_end_point": "The last end point has a residual force of 0.0908 eV/Å, so the barrier from this end point is underestimated."}, "run_times": ["a first look at one charge, with several r²SCAN relaxations side by side, in our DFT code (65 atoms): 3,027 s on 16 vCPUs (AMD EPYC).", "a stretch of the search, which is many r²SCAN relaxations and elastic bands, in our DFT code, 9 runs (65 to 217 atoms): 1,157 to 10,420 s each on 32 vCPUs (AMD EPYC, Intel Xeon).", "r²SCAN single point, in our DFT code, 6 runs (65 atoms): 67 to 159 s each on 16 vCPUs (AMD EPYC).", "r²SCAN single point, at the higher cutoff and on the finer mesh, in our DFT code, 2 runs (217 atoms): 471 to 1,049 s each on 32 vCPUs (AMD EPYC).", "relaxations in r²SCAN and then in HSE06, in our DFT code (65 atoms): 776 s on 16 vCPUs (AMD EPYC).", "elastic bands in r²SCAN and then in HSE06, with their ends' relaxations, in our DFT code, 2 runs (65 atoms): 1,800 to 3,335 s each on 32 vCPUs (AMD EPYC).", "HSE06 single point, in our DFT code (65 atoms): 1,141 s on 16 vCPUs (AMD EPYC)."]}